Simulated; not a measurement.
{"formula": "Sr2Pt4Sn3Bi", "space_group": "P-4m2", "property": "electric field gradients and quadrupole couplings", "method": {"name": "r²SCAN", "program": "dft", "known_error": "These runs use's own PAW data, which differ from the ground state's."}, "notes": ["Spin–orbit coupling is left out, which can move the gradients at and beside Pt, Sn and Bi. In our tests it moved some heavy elements' by next to nothing, and Bi's in Bi₂Se₃ by over half."], "caution": "Some of these results are doubtful; see the notes after them.", "values": {"sites": {"Sr": {"Vzz_1e21_V_per_m2": -1.04, "asymmetry": 0.87, "isotope": "87Sr", "quadrupole_coupling_size_MHz": 7.65, "highest_NQR_line_MHz": 1.19}, "Pt1": {"Vzz_1e21_V_per_m2": 10.3, "asymmetry": 0.0}, "Pt2": {"Vzz_1e21_V_per_m2": 11.3, "asymmetry": 0.0}, "Pt3": {"Vzz_1e21_V_per_m2": -5.23, "asymmetry": 0.26}, "Sn1": {"Vzz_1e21_V_per_m2": -12.5, "asymmetry": 0.0}, "Sn2": {"Vzz_1e21_V_per_m2": -4.21, "asymmetry": 0.09}, "Bi": {"Vzz_1e21_V_per_m2": -33.0, "asymmetry": 0.0, "Vzz_axis": "along c", "isotope": "209Bi", "quadrupole_coupling_size_MHz": 337, "highest_NQR_line_MHz": 56.1}}}, "structure": {"cell": {"a": 4.756, "c": 10.554}, "sites": [["Sr", "2g", 0, 0.5, 0.2404], ["Pt", "1a", 0, 0, 0], ["Pt", "1b", 0.5, 0.5, 0], ["Pt", "2g", 0, 0.5, 0.633], ["Sn", "1c", 0.5, 0.5, 0.5], ["Sn", "2g", 0, 0.5, 0.8825], ["Bi", "1d", 0, 0, 0.5]], "relaxed_in": "r²SCAN", "starting_structure": "a calculated one from the Alexandria database"}, "ground_state": {"method": "r²SCAN", "program": "dft", "energy_above_hull_meV_per_atom": 32, "magnetic_order": "none"}, "notes_on_the_results": {"notes": ["The gradients are for atoms at rest. Vzz is the tensor's principal value of largest size. A coupling is the size of eQVzz/h, for the isotope's tabulated quadrupole moment Q (Stone, IAEA, INDC(NDS)-0833, 2021, and for Bi arXiv:2503.19488). A site's number counts its element's sites in the structure's order.", "By Löwdin's projections in the DFT code, Bi's p orbital along the axis of Vzz holds 1.20 electrons, and the two across it 1.01 each on average. These counts move charge from anions to cations, so they compare only between sites with like neighbours, and to about 0.03 electron. In our tests an imbalance of under 0.2 electron followed the gradient poorly.", "The gradient at Pt1, Pt2 and Pt3 is what is left of large parts that cancel.", "At Sr, Pt1, Pt2, Pt3, Sn1 and Sn2, a coarser mesh of k-points may change the gradient by up to a quarter, or by 0.04 × 10²¹ V/m² where it is small.", "We haven't compared a gradient at Pt1, Pt2 and Pt3 with measurement, so the known error doesn't cover it.", "Where the asymmetry is near 1, Vzz's sign and axis say little."]}, "run_times": {"this_property": ["r²SCAN single point with electric field gradients (10 atoms, 1,620 k-points): 3.2 min on 4 vCPUs (Intel Xeon).", "r²SCAN single point with electric field gradients on a coarser k-mesh as a check (10 atoms, 768 k-points): 84 s on 4 vCPUs (Intel Xeon).", "r²SCAN single point (10 atoms, 384 k-points): 50 s on 4 vCPUs (AMD EPYC).", "Together these used 22 vCPU-minutes."]}}